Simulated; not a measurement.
{"property": "adsorption energy", "adsorbate": "N2O", "adsorbate_name": "nitrous oxide", "adsorbate_formula": "N2O", "surface": "bare Cu(111)", "series": ["Adsorption of oxidants on bare Cu(111), changing the oxidant", "Adsorption of N2O on the close-packed faces of bare metals, changing the metal", "Adsorption of N2O on the metals, nitrides and oxides that meet in selective deposition, changing the surface"], "definition": "The energy of the slab with one adsorbate, less those of the relaxed clean slab and the free adsorbate, so that a negative one means binding. It has no zero-point, thermal or spin–orbit term.", "method": "Plane-wave PAW DFT, with a dipole correction and Gaussian smearing of 0.2 eV, extrapolated to none. r²SCAN+rVV10 relaxed the slabs at a cutoff of 570 eV with a shifted 2×2 mesh, and their energies are single points with a shifted 4×4 mesh. rev-vdW-DF2 and vdW-DF2 each relaxed the lowest structure and its references again, with no search of its own (so a looser form may be lower in it) and with the slab scaled to its own lattice, at 510 eV (570 for vdW-DF2). The free adsorbate is in a box, at Γ with 0.01 eV of smearing. The DFT code's cutoffs are the middle of a smooth edge, and its single points have its search for lower electronic states. The slab's runs have no spin.", "slab": "The slab was cut from the bulk crystal, with 4 atomic layers. The lowest 2 are held at the bulk's places. Its cell has 64 Cu, and one adsorbate on one side, which is 1.14 per nm².", "search": "The learned potential PET-MAD with D3 and another learned potential proposed poses from 208 starts and 24 further moves. DFT took a few steps in 13 trials, and went on to relax 6. The search was for the whole molecule, and didn't look for its reactions, whose products may lie much lower. Starts were put in contact, so a barrier may lie between the gas and a structure here.", "known_errors": "Against 16 measured energies of NH₃ and small organic molecules on Cu, Ag, Au and Pt, r²SCAN+rVV10 failed our check. It missed them by 0.22 eV on average (31% of their mean), always binding too strongly, and changes between like cases by 0.22 eV (42%). The other methods' errors in the energies were 11% in rev-vdW-DF2, 34% in vdW-DF2 and 55% in RPBE (4 cases). Against the RPA on its own structures, on Cu, Ru, Mo and TiN, r²SCAN+rVV10 bound molecules more strongly by 0.42 eV on average (44%, in 38 cases), and atoms and radicals by 0.45 eV (12%, in 17). rev-vdW-DF2 did so by 21% and 13%. In 70 random cases, two searches that were at least as thorough as this one differed by over 0.05 eV in five (by up to 1.2 eV, or about 50%), and in a sixth only one of them found a minimum with the molecule whole. So a lower structure is missed in a few per cent or more. In 25 cases, 1.3 to 2 times the area moved the energy by 0.02 eV on average (1%), and 0.19 at most. On ten metallic faces two more held layers moved CO's and O's energies by 0.06 eV on average (2%), and by 0.13 at most.", "adsorption_energy_eV": {"r²SCAN+rVV10": -0.23, "rev-vdW-DF2": -0.15, "vdW-DF2": -0.16}, "agreement": "The 3 functionals agree on the sign. They span 0.08 eV, or 35% of r²SCAN+rVV10's value.", "lower_product_from_another_start": {"about": "So in r²SCAN+rVV10 the whole adsorbate is at best metastable. The barrier to this wasn't calculated and may be high, and other products may lie lower.", "binding": "It is split into N2 (bonded to the surface's Cu) and O (bonded to the surface's Cu). Within the adsorbate 1 N–O bond opened.", "energy_from_the_same_zero_eV": {"r²SCAN+rVV10": -2.55, "rev-vdW-DF2": -2.16, "vdW-DF2": -2.57}}, "in_r²SCAN+rVV10": {"geometry": {"about": "A bond here is a distance within 0.4 Å of the sum of two covalent radii, or 0.3 Å with H.", "binding": "No atom of it is within bonding distance of the surface, and it has no ordinary hydrogen bond.", "pair_that_comes_nearest_to_a_bond_ang": {"adsorbate O to surface Cu": 3.03}, "height_of_its_lowest_O_over_the_outermost_Cu_ang": 3.03, "its_most_changed_bonds_free_and_adsorbed_ang": {"N–O": [[1.179, 1.181]], "N–N": [[1.126, 1.127]]}, "largest_move_in_the_slab_but_for_H_ang": {"Cu": 0.01}, "shortest_distance_to_its_periodic_images_ang": 7.77}, "parts_of_the_energy_eV": {"straining_the_slab": 0.0, "straining_the_adsorbate": 0.0, "joining_the_two_in_those_shapes": -0.23}, "rVV10's_term_within_the_whole_eV": -0.15, "bader_charges_e": {"net_on_the_adsorbate's_atoms": -0.05}, "dipole_of_the_free_adsorbate_debye": 0.12, "work_function_clean_and_covered_eV": [4.93, 4.77], "d_band_centre_of_the_clean_site_from_the_fermi_level_eV": {"Cu": -2.6}, "vibrations": {"about": "Harmonic and unscaled. The slab is fixed. Modes against the surface are rough, and those under 100 cm⁻¹ aren't listed.", "free_per_cm": [2343, 1338, 617, 616], "adsorbed_per_cm": [2318, 1326, 600, 578], "change_of_zero_point_energy_on_adsorption_eV": 0.0}, "other_relaxed_structures": [{"binding": "1 of its N is bonded to 1 Cu of the surface.", "closest_bonds": ["adsorbate N (which had bonds to 1 N) to surface Cu, 2.17 Å"], "energy_from_the_same_zero_eV": -0.2}, {"binding": "1 of its N is bonded to 3 Cu of the surface; its O is bonded to 1 Cu of the surface.", "closest_bonds": ["adsorbate N (which had bonds to 1 N) to surface Cu, 2.00 Å", "adsorbate N (which had bonds to 1 N) to surface Cu, 2.01 Å"], "energy_from_the_same_zero_eV": -0.14}, {"binding": "1 of its N is bonded to 3 Cu of the surface; its O is bonded to 1 Cu of the surface.", "closest_bonds": ["adsorbate N (which had bonds to 1 N) to surface Cu, 2.01 Å", "adsorbate N (which had bonds to 1 N) to surface Cu, 2.01 Å"], "energy_from_the_same_zero_eV": -0.11}], "structure": {"about": "In Å, from the slab's nearest atom, with z along the outward normal.", "cell_ang": [[10.07, 0.0, 0.0], [-5.035, 8.721, 0.0], [0.0, 0.0, 23.0]], "adsorbate": ["N -1.27 2.11 3.13", "N -0.68 1.14 3.10", "O -0.07 0.14 3.03"], "nearest_atoms_of_the_slab": ["Cu 0.00 0.00 0.00", "Cu -1.26 2.19 0.00", "Cu -2.52 0.00 -0.01", "Cu 1.26 2.18 -0.01", "Cu 2.52 0.00 0.00", "Cu -1.26 -2.18 0.00", "Cu -3.78 2.18 0.00", "Cu 1.26 -2.18 0.00", "Cu -2.52 4.36 0.00", "Cu 0.00 4.36 0.00"]}}, "as_the_other_functionals_relaxed_it": {"rev-vdW-DF2": {"lattice_longer_by_percent": 1.3, "distance_from_its_N_to_Cu_ang": 3.31}, "vdW-DF2": {"lattice_longer_by_percent": 5.4, "distance_from_its_O_to_Cu_ang": 3.34}}, "orbital_levels_from_the_vacuum_eV": {"about": "An empty level within 1.2 eV of the vacuum is left out.", "r²SCAN+rVV10": {"free_adsorbate": {"highest_filled": -8.64, "lowest_empty": -1.22}}}, "runs_below": "They are those on the slab with its adsorbate, and any that ran out of memory. The references' had like inputs, and are left out with their warnings. The first steps were stopped after six on purpose, which the DFT code can call a failure.", "run_times": ["relaxations with a learned potential, and not DFT (67 atoms): 20 s on one shared H100.", "search for poses with the learned potential PET-MAD-S 1.6.0 and D3 (67 atoms): 426 s on 16 vCPUs (Intel Xeon).", "r²SCAN+rVV10 first steps from several poses in the DFT code, 4 runs (67 atoms): 296 to 577 s each on 8 vCPUs (AMD EPYC).", "r²SCAN+rVV10 relaxation, 4 runs (67 atoms): 75 to 335 s each on 8 vCPUs (AMD EPYC).", "r²SCAN+rVV10 forces at displaced structures, for vibrations, in the DFT code, 2 runs (67 atoms): 837 to 956 s each on 8 vCPUs (AMD EPYC).", "r²SCAN+rVV10 single point, 6 runs (67 atoms): 354 to 952 s each on 8 vCPUs (AMD EPYC).", "rev-vdW-DF2 relaxation, 2 runs (67 atoms): 80 to 139 s each on 8 vCPUs (AMD EPYC).", "rev-vdW-DF2 single point, 2 runs (67 atoms): 116 to 133 s each on 8 vCPUs (AMD EPYC).", "vdW-DF2 relaxation, 2 runs (67 atoms): 375 to 409 s each on 8 vCPUs (AMD EPYC).", "vdW-DF2 single point, 2 runs (67 atoms): 53 to 103 s each on 16 vCPUs (AMD EPYC)."]}